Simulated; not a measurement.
{"material": "amorphous SiO₂/largely crystalline HfO₂ with an oxide layer of 75% P and 25% Nb", "family": "dipole layers between amorphous silica and largely crystalline hafnia", "design": {"dopant": "Nb", "codopant": "P", "share": 75}, "added_cations_1e14_per_cm2": {"Nb": 1.81, "P": 5.44}, "method": "Learned potentials made this structure. NEP89 quenched the two films, and PET-MAD relaxed them, and then, with every mass set to 25 u, melted the middle of the stack at 5000 K, held it at 3200 K for 4.5 ps, cooled it to 1400 K in 9 ps and then to 100 K, and relaxed it. r²SCAN at 500 eV (PAW, Γ point, dipole correction) then relaxed it for up to 12 steps, towards 0.12 eV/Å. Atoms tagged 0 stayed where the potentials put them, and those tagged 2 moved as one body. The undoped stacks' and crystalline oxides' values were calculated beforehand in the DFT code, with the same PAW files. A threshold shift is the vacuum step of a blank, which is the same stack with a layer of HfO₂, less this stack's. Each film's order is measured by the strongest Bragg peak of its outermost 12 cations, which is 1 in a perfect crystal. With only that many atoms, even a glass has a sizeable peak by chance. They are mostly atoms that are held during the melt, so either film can be less ordered nearer the layer. A cell counts only if a chain of bonds to oxygen joins the silica to the hafnia. By our own rule, a bond is within 1.25 times the sum of two covalent radii, or 3.1 Å for Ag, Cd, Hg, Tl, Pb, Bi and Po. This test wasn't applied to the blank's cells, or to those of the check against measurements. In trials with P alone, no chain of bonds joined the silica to the hafnia in 3 of 16 cells. The shift of such a cell is that of two separate faces with the oxide between them, and not of a bonded gate stack.", "check_against_measurements": "This method missed its check: for six elements, differences between mean shifts were 0.32 V off, where 0.25 was allowed and predicting no change gives 0.44. That supports a large change's direction, and not its size. The other quantities are unchecked. No measured shift was compared for Nb. No measured shift was compared for P.", "limits": "There is no silicon channel, gate metal or fixed charge, and the layer was put at the interface by hand. The potentials have no explicit long-range electrostatics. PET-MAD's energies favour large dipoles more than r²SCAN's do, so it probably exaggerates differences between layers. The slab's free faces can set its gap. The melt's height is fixed by an assumed volume for each oxide, which the added thickness mostly repeats.", "zero_of_the_shifts": "The blank only adds HfO₂ to HfO₂, which should shift nothing, yet its vacuum step lies 0.26 ± 0.05 V from that of the stack with no layer, for an unknown cause. So the zero of these shifts is unsure by about that much, and those from the blank were mostly more negative than the measured ones.", "threshold_shift_of_all_cells_V": {"mean": -0.595, "standard_error": 0.086, "cells": 114, "mean_from_the_stack_with_no_layer": -0.318}, "r2SCAN": {"vacuum_step_hafnia_less_silica_eV": -1.645, "slab_gap_eV": 2.806, "highest_filled_state_shares": {"O": 0.95, "Si": 0.04, "Hf": 0.0, "P": 0.0, "Nb": 0.0}, "lowest_empty_state_shares": {"O": 0.32, "Si": 0.01, "Hf": 0.01, "P": 0.02, "Nb": 0.64}, "threshold_shift_V": -0.184, "largest_force_left_eV_per_angstrom": 0.112, "dopants": {"Nb": {"effective_coordination_number": 5.31, "oxygen_bond_angstrom": 1.949, "share_of_its_oxygens_on_Si": 0.27, "share_of_its_oxygens_on_Hf": 0.27}, "P": {"effective_coordination_number": 3.93, "oxygen_bond_angstrom": 1.535, "share_of_its_oxygens_on_Si": 0.27, "share_of_its_oxygens_on_Hf": 0.36}}, "strongest_Bragg_peak_of_the_outermost": {"Hf": 1.0, "Si": 0.77}, "fewest_bonds_to_cut_to_part_the_films": 5, "Si_O_Si_bridges": 43, "oxygens_on_one_Si": 10, "O_O_bonds": 0}, "structure_from_the_learned_potentials": {"cell_angstrom": [10.5, 10.5, 30.0], "elements": "O O Si O O Si O O O O Si Si O Si O O Si Si Si O Si O O O Si Si O O O O Si Si O O O O Si O O O O O Si O Si Si O Si O O O O Si O O O O O O O O Si O Si Si Si O O Si O O O O O Hf O O O O O O Hf Hf Hf Hf O Hf Hf O O O O O O O Hf O Hf O O O O O O Hf O Hf Hf O O Hf O Hf O O O O O Hf Hf Hf O O Hf O O O Hf O O O Hf Hf O O Hf O O O O Hf Hf O O O P O O O O O O O P O Nb O O O O Nb O O O O P O O P P P O", "tags": "1001110011011110011100101001010001101000000101000011000101100111111101012112212121111221111122222121122112221122212211111111222211122122121122221111111111111111111111111111", "positions_angstrom": [[8.808, 3.29, 11.945], [4.109, 6.675, 7.306], [1.584, 4.051, 7.829], [9.054, 8.852, 12.249], [6.638, 4.708, 11.046], [2.532, 3.249, 10.566], [2.352, 7.379, 5.553], [8.678, 5.124, 7.446], [2.858, 9.757, 9.722], [8.715, 3.68, 9.509], [1.629, 8.667, 6.273], [7.721, 3.53, 10.762], [9.287, 9.049, 14.884], [1.465, 9.099, 9.345], [8.044, 6.969, 13.784], [1.655, 8.47, 7.899], [7.398, 9.168, 8.362], [4.082, 7.111, 12.419], [8.564, 10.04, 11.251], [4.09, 4.068, 10.33], [3.836, 0.393, 6.131], [2.869, 3.189, 7.361], [2.262, 7.814, 14.877], [0.127, 3.354, 7.665], [1.628, 6.584, 14.021], [7.943, 5.652, 6.082], [7.91, 9.407, 5.262], [9.572, 0.821, 11.275], [6.96, 10.434, 7.442], [0.22, 9.014, 10.204], [5.672, 6.67, 7.726], [6.789, 10.482, 5.821], [5.194, 10.15, 5.581], [2.954, 1.813, 9.902], [3.561, 8.665, 12.698], [5.534, 3.272, 6.487], [9.277, 7.979, 13.563], [0.074, 8.82, 5.785], [6.182, 8.06, 8.421], [6.534, 6.389, 6.394], [7.602, 4.289, 5.21], [2.514, 9.981, 5.879], [3.943, 3.288, 6.132], [5.352, 6.949, 13.41], [9.007, 8.393, 5.988], [6.584, 6.579, 14.371], [3.984, 0.674, 7.736], [2.973, 6.073, 6.3], [8.116, 2.613, 7.113], [3.692, 1.853, 5.377], [0.92, 2.778, 11.182], [1.803, 4.227, 9.432], [9.042, 3.619, 7.96], [3.614, 4.779, 5.477], [7.008, 1.477, 5.177], [4.63, 6.553, 10.974], [8.846, 6.849, 5.435], [2.731, 6.249, 12.87], [6.869, 2.196, 10.434], [8.65, 8.45, 7.586], [5.913, 5.393, 8.694], [3.755, 0.568, 9.332], [7.144, 0.051, 11.935], [10.087, 2.259, 11.853], [6.098, 1.016, 11.186], [5.251, 5.162, 10.248], [0.15, 7.1, 13.557], [5.155, 0.294, 10.098], [7.038, 2.917, 5.947], [7.997, 9.604, 9.789], [1.665, 5.462, 7.051], [3.024, 3.034, 12.261], [0.46, 5.95, 24.817], [7.998, 2.325, 14.69], [2.513, 3.985, 20.762], [8.1, 7.691, 22.808], [5.38, 0.696, 23.003], [3.81, 5.868, 21.168], [8.144, 2.439, 24.763], [4.057, 9.584, 21.142], [0.454, 2.45, 24.822], [5.332, 9.762, 19.329], [2.866, 7.823, 20.678], [10.409, 5.932, 19.09], [3.775, 6.155, 18.121], [0.453, 9.452, 24.823], [6.852, 4.19, 24.39], [8.184, 7.508, 20.721], [1.302, 1.075, 18.726], [3.771, 0.594, 18.912], [5.816, 9.353, 17.356], [6.759, 6.174, 21.044], [8.1, 4.188, 22.805], [8.144, 9.436, 24.768], [5.379, 4.195, 23.0], [1.602, 7.701, 24.394], [0.129, 0.698, 23.006], [2.715, 0.752, 20.644], [2.85, 7.707, 22.807], [3.935, 2.516, 21.14], [7.042, 3.631, 19.546], [8.1, 0.687, 22.81], [5.379, 7.698, 23.002], [9.173, 2.164, 21.117], [2.928, 1.482, 17.292], [0.127, 7.7, 23.007], [4.264, 2.446, 23.289], [6.85, 7.691, 24.393], [9.338, 9.375, 21.15], [4.672, 2.263, 16.784], [1.6, 0.7, 24.397], [8.149, 5.935, 24.763], [9.515, 2.445, 23.292], [6.27, 0.911, 19.929], [5.703, 2.444, 24.817], [2.895, 9.452, 24.768], [3.583, 4.3, 19.13], [0.736, 4.191, 19.69], [5.612, 4.844, 20.29], [0.02, 9.57, 19.01], [10.373, 2.328, 19.574], [0.978, 10.022, 14.43], [4.146, 7.963, 19.216], [7.975, 0.478, 20.715], [2.851, 4.198, 22.804], [2.9, 5.95, 24.758], [2.898, 2.453, 24.766], [9.517, 5.944, 23.291], [1.574, 9.421, 20.324], [9.573, 7.832, 18.984], [5.59, 5.872, 18.672], [9.513, 9.447, 23.295], [6.849, 0.69, 24.394], [0.216, 9.512, 16.895], [5.707, 5.944, 24.814], [4.267, 5.947, 23.286], [9.718, 6.143, 21.01], [0.129, 4.195, 23.006], [8.473, 5.416, 18.477], [1.411, 2.235, 21.02], [1.605, 4.198, 24.392], [4.263, 9.448, 23.293], [5.702, 9.443, 24.821], [2.85, 0.704, 22.811], [1.815, 3.129, 16.427], [10.39, 9.971, 15.487], [9.878, 0.971, 15.703], [6.97, 3.881, 17.075], [3.237, 0.897, 13.591], [1.421, 5.115, 14.818], [4.184, 7.545, 16.66], [1.869, 6.691, 19.254], [0.523, 5.225, 17.111], [7.873, 4.006, 18.305], [6.979, 9.022, 20.191], [5.393, 3.772, 15.874], [10.329, 2.033, 13.518], [4.819, 9.283, 15.028], [2.837, 10.476, 16.129], [5.184, 1.7, 12.347], [2.981, 9.567, 14.382], [10.056, 3.537, 15.486], [6.435, 5.047, 14.772], [9.071, 3.062, 18.173], [9.234, 0.529, 19.093], [0.883, 4.256, 16.013], [4.462, 3.04, 14.256], [4.164, 4.932, 16.448], [3.939, 2.182, 13.108], [5.315, 8.452, 16.236], [9.447, 2.232, 14.768], [6.496, 7.588, 15.707]]}, "structure_after_r2SCAN": {"cell_angstrom": [10.5, 10.5, 30.0], "elements": "O O Si O O Si O O O O Si Si O Si O O Si Si Si O Si O O O Si Si O O O O Si Si O O O O Si O O O O O Si O Si Si O Si O O O O Si O O O O O O O O Si O Si Si Si O O Si O O O O O Hf O O O O O O Hf Hf Hf Hf O Hf Hf O O O O O O O Hf O Hf O O O O O O Hf O Hf Hf O O Hf O Hf O O O O O Hf Hf Hf O O Hf O O O Hf O O O Hf Hf O O Hf O O O O Hf Hf O O O P O O O O O O O P O Nb O O O O Nb O O O O P O O P P P O", "tags": "1001110011011110011100101001010001101000000101000011000101100111111101012112212121111221111122222121122112221122212211111111222211122122121122221111111111111111111111111111", "positions_angstrom": [[8.819, 3.189, 11.93], [4.109, 6.675, 7.306], [1.584, 4.051, 7.829], [9.081, 8.821, 12.213], [6.656, 4.614, 11.022], [2.556, 3.216, 10.546], [2.352, 7.379, 5.553], [8.678, 5.124, 7.446], [2.89, 9.719, 9.723], [8.78, 3.701, 9.517], [1.629, 8.667, 6.273], [7.761, 3.465, 10.729], [9.439, 8.924, 14.795], [1.509, 9.032, 9.371], [8.157, 6.855, 13.643], [1.655, 8.47, 7.899], [7.398, 9.168, 8.362], [4.18, 7.022, 12.32], [8.587, 10.011, 11.233], [4.118, 4.019, 10.316], [3.836, 0.393, 6.131], [2.869, 3.189, 7.361], [2.38, 7.716, 14.74], [0.127, 3.354, 7.665], [1.734, 6.494, 13.88], [7.943, 5.652, 6.082], [7.91, 9.407, 5.262], [9.623, 0.764, 11.201], [6.96, 10.434, 7.442], [0.298, 8.883, 10.262], [5.672, 6.67, 7.726], [6.789, 10.482, 5.821], [5.194, 10.15, 5.581], [2.979, 1.771, 9.902], [3.694, 8.578, 12.574], [5.534, 3.272, 6.487], [9.38, 7.879, 13.457], [0.074, 8.82, 5.785], [6.182, 8.06, 8.421], [6.534, 6.389, 6.394], [7.602, 4.289, 5.21], [2.514, 9.981, 5.879], [3.943, 3.288, 6.132], [5.438, 6.787, 13.31], [9.007, 8.393, 5.988], [6.709, 6.406, 14.213], [3.984, 0.674, 7.736], [2.973, 6.073, 6.3], [8.116, 2.613, 7.113], [3.692, 1.853, 5.377], [0.939, 2.755, 11.147], [1.834, 4.22, 9.428], [9.042, 3.619, 7.96], [3.614, 4.779, 5.477], [7.008, 1.477, 5.177], [4.71, 6.515, 10.87], [8.846, 6.849, 5.435], [2.815, 6.166, 12.714], [6.97, 2.12, 10.294], [8.65, 8.45, 7.586], [5.913, 5.393, 8.694], [3.776, 0.528, 9.327], [7.18, 0.054, 11.917], [10.122, 2.194, 11.802], [6.163, 0.998, 11.098], [5.288, 5.097, 10.216], [0.256, 7.005, 13.416], [5.19, 0.244, 10.066], [7.038, 2.917, 5.947], [8.011, 9.577, 9.783], [1.665, 5.462, 7.051], [3.04, 2.998, 12.25], [0.713, 5.748, 24.655], [8.125, 2.221, 14.699], [2.764, 3.79, 20.603], [8.354, 7.489, 22.646], [5.633, 0.494, 22.841], [4.088, 5.656, 21.001], [8.398, 2.237, 24.6], [4.331, 9.395, 20.983], [0.708, 2.248, 24.66], [5.589, 9.569, 19.165], [3.134, 7.644, 20.517], [10.679, 5.76, 18.944], [4.027, 5.951, 17.982], [0.706, 9.251, 24.661], [7.106, 3.989, 24.228], [8.453, 7.326, 20.556], [1.564, 0.918, 18.55], [4.039, 0.415, 18.747], [5.992, 9.175, 17.182], [7.033, 5.981, 20.892], [8.354, 3.986, 22.642], [8.398, 9.234, 24.606], [5.633, 3.994, 22.838], [1.856, 7.499, 24.232], [0.383, 0.496, 22.844], [2.993, 0.571, 20.481], [3.104, 7.505, 22.645], [4.196, 2.328, 20.978], [7.308, 3.445, 19.382], [8.354, 0.486, 22.648], [5.633, 7.497, 22.84], [9.432, 1.972, 20.959], [3.205, 1.382, 17.16], [0.381, 7.498, 22.845], [4.518, 2.244, 23.127], [7.104, 7.489, 24.231], [9.597, 9.18, 21.0], [4.973, 2.12, 16.686], [1.854, 0.499, 24.235], [8.403, 5.733, 24.601], [9.769, 2.243, 23.129], [6.504, 0.709, 19.839], [5.957, 2.242, 24.655], [3.149, 9.25, 24.605], [3.786, 4.078, 18.949], [0.971, 4.016, 19.575], [5.889, 4.647, 20.166], [0.293, 9.401, 18.846], [10.63, 2.149, 19.419], [1.123, 9.938, 14.29], [4.436, 7.754, 19.088], [8.239, 0.28, 20.553], [3.104, 3.997, 22.642], [3.154, 5.749, 24.596], [3.151, 2.252, 24.604], [9.771, 5.743, 23.129], [1.856, 9.243, 20.144], [9.868, 7.656, 18.836], [5.831, 5.657, 18.542], [9.767, 9.246, 23.132], [7.102, 0.489, 24.232], [0.443, 9.367, 16.744], [5.96, 5.742, 24.652], [4.521, 5.746, 23.123], [9.977, 5.965, 20.866], [0.383, 3.994, 22.844], [8.743, 5.252, 18.349], [1.669, 2.033, 20.853], [1.858, 3.996, 24.23], [4.516, 9.246, 23.13], [5.956, 9.242, 24.658], [3.104, 0.503, 22.648], [2.052, 3.002, 16.239], [10.556, 9.847, 15.362], [10.019, 0.83, 15.616], [7.243, 3.784, 16.919], [3.401, 0.77, 13.394], [1.559, 5.011, 14.667], [4.296, 7.401, 16.541], [2.14, 6.502, 19.126], [0.786, 5.075, 16.988], [8.137, 3.849, 18.152], [7.278, 8.829, 19.946], [5.67, 3.6, 15.718], [10.402, 1.914, 13.443], [4.96, 9.097, 14.876], [3.055, 10.409, 15.965], [5.276, 1.812, 12.188], [3.128, 9.469, 14.238], [10.246, 3.403, 15.403], [6.647, 4.845, 14.536], [9.327, 2.891, 18.018], [9.5, 0.344, 18.94], [1.096, 4.119, 15.864], [4.53, 2.902, 14.21], [4.472, 4.782, 16.31], [4.018, 2.129, 13.007], [5.448, 8.27, 16.084], [9.575, 2.109, 14.724], [6.603, 7.358, 15.585]]}, "notes_on_the_results": {"note": "This is one small cell. Its step scatters from cell to cell by 0.6 to 1.2 V, depending on the layer, so only the mean of many is a prediction. A state's shares are as the DFT code divides it among the atoms, and another division would give other shares. In 30 of the 114 cells in the mean, cutting 3 bonds or fewer would part the two films. The other 84 have a mean shift of −0.62 ± 0.10 V."}, "run_times": ["melt and quench of 2 cells with the learned potential PET-MAD, 64 runs (172 atoms): 2,128 to 6,033 s each on 4 vCPUs (AMD EPYC, Intel Xeon).", "r²SCAN relaxation, 127 runs (172 atoms): 105 to 955 s each on 16 vCPUs (AMD EPYC, Intel Xeon).", "HSE06 single point, 3 runs (172 atoms): 422 to 523 s each on 16 vCPUs (AMD EPYC, Intel Xeon)."]}